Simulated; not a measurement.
{"subject": "Diffusion of one Ru adatom on one layer of pseudomorphic Ag on Mo(110)", "series": ["Adatoms on one layer of pseudomorphic Ag on Mo(110), in which the adatom changes", "Ru adatoms on Mo(110), with a pseudomorphic cap beneath them, in which the cap changes"], "substrate": "The cell has Ag₁₆Mo₄₈ and one adatom, in 10.89 × 10.89 Å at 109°, and is 22.2 Å high. It was cut from the bcc crystal (a = 3.143 Å in r²SCAN+rVV10), with close-packed rows along x, and its lowest 32 atoms are held. The added element's arrangement is a chosen model, begun on the sites that continue the metal's own stacking, and wasn't compared with others, such as mixed, clustered or misfitted ones. The clean slab was relaxed in each semilocal method, also from one random shake, after which it distorted by up to 0.29 Å in PBEsol (which lowers the cell by 0.04 eV). Each method keeps its own lowest structure, and the others' began from r²SCAN+rVV10's. No other reconstruction was tried, whatever the real face does.", "method": {"r²SCAN+rVV10": "Plane-wave PAW in the DFT code, with a cutoff of 450 eV (the middle of a smooth one), 3 × 3 k-points centred on Γ, Gaussian smearing of 0.15 eV extrapolated to zero, and a dipole correction. Spin is collinear, with a free moment. Each site and saddle is converged to 0.03 eV/Å on DFT's own forces, and each saddle's DFT curvature along its path is negative or nearly zero, unless a doubt says otherwise. Forces had an SCF tolerance of 1e-6 eV an atom, which is looser than the default. Each energy had the default, and the program's search for lower electronic states.", "PBEsol": "Converged in the same way at its own lattice constant (-0.4%), with a cutoff of 420 eV. Its points began at r²SCAN+rVV10's, and it had no search of its own for other sites or paths.", "RPBE": "Converged in the same way at its own lattice constant (+1.0%), with a cutoff of 420 eV. Its points began at r²SCAN+rVV10's, and it had no search of its own for other sites or paths.", "search": "The learned potential PET-MAD-S v1.6.0 and then PET-OMat-S v1.0.0, corrected to this case's 23 r²SCAN+rVV10 points, proposed the structures. From 6 unlike places it found 1 site and traced 2 paths between sites, and 3 exchanges with one surface atom, of which DFT followed the lowest if it came within about 0.6 eV of the hops. Every energy here is DFT's, but which sites a saddle joins, and the stability of each point in other directions, rest on that corrected potential.", "left_out": "The energies have no zero-point or thermal part, and no spin–orbit coupling. The cell is neutral, and the surface has no defects but those named."}, "known_errors": ["No measurement on a strained, capped, alloyed or partly covered metal was compared. Against 87 measured barriers on flat faces, mostly of metals, r²SCAN+rVV10's median error is 26% (0.08 eV), more often too high than too low, which misses our mark of 20%. Between cases that share an adatom or a substrate and differ by over 0.1 eV, it has the right order in 169 of 186 pairs, with a mean error of 47% of the mean difference. The measurements have errors too, and those of different laboratories sometimes differ severalfold. On the 67 that all three have, the median errors are 25% in r²SCAN+rVV10, 26% in PBEsol and 19% in RPBE.", "Against 26 measured adsorption energies of metal atoms, nearly all on metals, r²SCAN+rVV10's median error is 26% (0.53 eV; always guessing the measured median gives 15%), and it binds too strongly in 21. That misses our mark of 10%.", "A harder search from other starts, begun on another potential, was made for 24 random cases of this sort. It changed none of 31 barriers by over 0.03 eV, and 2 more had a value in only one of the searches. Rearranged structures are only met by chance, and it met one over 0.1 eV below the usual search's lowest in 1 of those cases. In one its lowest site was 1.6 eV (20%) higher.", "In 15 random cases on flat metals, two more layers with a finer k-mesh and more vacuum changed barriers by a mean of 0.01 eV (2% of their mean size) and at most 0.03 eV, and adsorption energies by a mean of 0.04 eV (1% or less of their mean size) and at most 0.14 eV. In 1 case the larger cell gave no barrier. In one more the two cells' lowest sites were unlike structures, 2.8 eV apart.", "In 11 random cases on flat metals, a wider cell changed barriers by a mean of 0.01 eV (3% of their mean size) and at most 0.07 eV, and adsorption energies by a mean of 0.04 eV (1% of their mean size) and at most 0.11 eV. In one more the two cells' lowest sites were unlike structures, 1.1 eV apart."], "meanings": "An adsorption energy is from the clean slab and the free atom, and is negative where the atom binds. A barrier for hopping is the highest saddle on the lowest route that was found from the adatom's lowest site to a copy of it, less that site's energy. A structure counts as rearranged, and not as a site, if an atom of the slab has left its place, or if the adatom lies over 2 Å below where it would touch the slab from above (by covalent radii). In an exchange the adatom takes a surface atom's place, and that atom becomes the adatom. Its barrier also counts from the lowest site.", "doubts": ["Some of these results are doubtful; see the notes after them."], "energies_eV": {"barrier for hopping, in the easiest direction": {"r²SCAN+rVV10": 0.296, "PBEsol": 0.377, "RPBE": 0.244}, "barrier for exchange with a surface atom": {"r²SCAN+rVV10": 0.846, "PBEsol": 0.841, "RPBE": 0.453}, "adsorption energy": {"r²SCAN+rVV10": -3.057, "PBEsol": -3.549, "RPBE": -2.331}, "energy after an exchange, from the adatom's lowest site": {"r²SCAN+rVV10": -2.901}}, "agreement_between_methods": ["The barrier for hopping spans 0.133 eV among these 3 methods, or 44% of their mean size.", "The adsorption energy spans 1.218 eV among these 3 methods, or 41% of their mean size.", "Of the easiest hop and exchange, the easiest hop is lower in r²SCAN+rVV10, PBEsol and RPBE.", "They agree on the sign of each energy that more than one of them gives."], "rates_per_second": {"about": "At 25, 100, 250 and 400 °C, for crossing one copy of that saddle from the site that its barrier counts from, by transition-state theory with no tunnelling or recrossing. Every method takes r²SCAN+rVV10's prefactors, which treat the adatom alone, on a held slab, as a quantum harmonic oscillator. The prefactors haven't been checked against measurements, and an error of 0.1 eV in a barrier changes a rate 49-fold at 25 °C and 5.6-fold at 400 °C.", "hopping, in the easiest direction": {"prefactor": "2.4e12, 2.4e12, 2.3e12, 2.3e12 (from vibrations of 2.2, 3.0 and 4.3 THz at the site, and 2.7 and 4.5 THz across the saddle)", "r²SCAN+rVV10": "2.3e7, 2.4e8, 3.3e9, 1.4e10", "PBEsol": "1.0e6, 1.9e7, 5.5e8, 3.5e9", "RPBE": "1.8e8, 1.2e9, 1.0e10, 3.5e10", "fastest_over_slowest": "1.8e2, 63, 19, 9.9"}, "exchange with a surface atom": {"prefactor": "2.4e12, 2.4e12, 2.3e12, 2.3e12 (assumed to be that for hopping in the easiest direction, so these rates may be tenfold off or more)", "r²SCAN+rVV10": "1.2e-2, 8.8e0, 1.7e4, 1.1e6", "PBEsol": "1.4e-2, 1.0e1, 1.9e4, 1.2e6", "RPBE": "5.2e4, 1.8e6, 1.0e8, 9.5e8", "fastest_over_slowest": "4.4e6, 2.0e5, 6.1e3, 8.8e2"}}, "routes_in_r²SCAN+rVV10": {"barrier for hopping, in the easiest direction": "Routes of this height span the whole plane. On the corrected potential one of them has 1 move, of 2.7 Å, and advances by (-0.9, 2.6) Å.", "barrier for exchange with a surface atom": "On the corrected potential the Ag atom that is pushed out ends 2.6 Å from where the adatom was, along [001]."}, "sites_and_saddles_in_r²SCAN+rVV10": {"lowest site": {"place": "a long bridge (the lattice's own site)", "nearest_neighbours_A": "2 Ag at 2.65, 2 Ag at 2.80", "height_over_the_clean_slab's_outermost_atom_A": 1.92, "most_displaced_atom_of_the_slab": "Ag, by 0.29 Å", "adatom's_Bader_charge_e": 0.12, "adatom's_Hirshfeld_moment_muB": 2.7, "cell's_moment_muB": 2.6, "change_in_the_work_function_eV": -0.22, "atoms_around_the_adatom_A": "Ru 0.00 0.00 0.00; Ag -1.00 -1.43 -1.99; Ag 1.01 1.42 -1.99; Ag 1.73 -1.22 -1.84; Ag -1.71 1.21 -1.86; Mo 0.14 -0.10 -4.31; Ag -3.71 -1.31 -1.90; Ag 0.00 3.93 -1.90"}, "saddle of the hop": {"energy_over_the_lowest_site_eV": 0.296, "place": "a short bridge", "nearest_neighbours_A": "2 Ag at 2.61, 1 Ag at 3.07, 1 Ag at 3.09", "height_over_the_clean_slab's_outermost_atom_A": 2.04, "most_displaced_atom_of_the_slab": "Ag, by 0.28 Å", "adatom's_Bader_charge_e": 0.12, "adatom's_Hirshfeld_moment_muB": 2.8, "cell's_moment_muB": 2.5, "change_in_the_work_function_eV": -0.28, "adatom's_rough_share_of_the_motion_along_the_path": 0.93, "atoms_around_the_adatom_A": "Ru 0.00 0.00 0.00; Ag 0.55 -1.32 -2.18; Ag -0.55 1.34 -2.17; Ag -2.14 -1.16 -1.87; Ag 2.14 1.21 -1.87; Ag 3.27 -1.27 -2.02; Ag -3.27 1.31 -2.02"}, "saddle of the exchange": {"energy_over_the_lowest_site_eV": 0.846, "nearest_neighbours_A": "1 Ag at 2.64, 1 Ag at 2.67, 2 Ag at 2.68", "height_over_the_clean_slab's_outermost_atom_A": 1.74, "most_displaced_atom_of_the_slab": "Ag, by 2.15 Å, with its neighbours 1 Ru at 2.64, 1 Ag at 2.71, 1 Ag at 2.74, 1 Ag at 2.75 Å", "adatom's_Bader_charge_e": 0.15, "adatom's_Hirshfeld_moment_muB": 2.73, "cell's_moment_muB": 2.72, "change_in_the_work_function_eV": -0.15, "adatom's_rough_share_of_the_motion_along_the_path": 0.37, "atoms_around_the_adatom_A": "Ru 0.00 0.00 0.00; Ag -1.53 -2.15 -0.01; Ag 1.13 1.59 -1.83; Ag 1.69 -1.09 -1.76; Ag -1.60 1.23 -1.77; Ag 0.03 -3.57 -1.77; Ag -3.39 -1.16 -1.77; Mo 0.11 0.13 -4.11"}, "end of the exchange": {"energy_over_the_lowest_site_eV": -2.901, "nearest_neighbours_A": "1 Mo at 2.42, 1 Mo at 2.43, 1 Ag at 2.67, 1 Mo at 2.73, 2 Ag at 2.76, 2 Ag at 2.77", "height_over_the_clean_slab's_outermost_atom_A": -0.55, "most_displaced_atom_of_the_slab": "Ag, by 2.18 Å, with its neighbours 1 Ru at 2.67, 1 Ag at 2.79, 1 Ag at 2.87, 1 Ag at 2.89 Å", "place": "in the place of the atom that it pushed out", "adatom's_Bader_charge_e": -0.47, "adatom's_Hirshfeld_moment_muB": 0.0, "change_in_the_work_function_eV": -0.17, "atoms_around_the_adatom_A": "Ru 0.00 0.00 0.00; Mo -0.75 -1.43 -1.80; Mo 1.10 1.19 -1.82; Ag -0.64 -0.88 2.44; Mo -1.67 1.17 -1.81; Ag 2.69 0.01 0.59; Ag -0.93 2.53 0.63; Ag 0.87 -2.55 0.64; Ag -2.69 0.01 0.64; Mo 1.98 -1.41 -1.82; Ag 1.79 2.57 0.59; Ag -1.86 -2.59 0.60; Mo 0.16 -0.12 -4.00; Mo 0.16 3.73 -1.81; Mo -3.47 -1.41 -1.82"}}, "clean_surface": {"work_function_eV": {"r²SCAN+rVV10": 4.49, "PBEsol": 4.59, "RPBE": 4.25}, "top_layer's_d_band_centre_from_the_Fermi_level_eV": {"r²SCAN+rVV10": {"Ag": -4.49}}}, "free_atom": {"moment_muB": {"r²SCAN+rVV10": 4.0, "PBEsol": 4.0, "RPBE": 4.0}}, "notes_on_the_results": {"doubts": ["The clean slab takes another structure in PBEsol than in r²SCAN+rVV10, so their values are for unlike surfaces."]}, "run_times": ["r²SCAN+rVV10 relaxation of a bulk metal in the DFT code (1 atoms): 9 s on 8 vCPUs (AMD EPYC).", "r²SCAN+rVV10 relaxation of a clean slab (64 atoms): 402 s on 16 vCPUs (AMD EPYC).", "search for sites and paths on the learned potential PET-MAD-S v1.6.0 (65 atoms): 436 s on 8 vCPUs (AMD EPYC).", "r²SCAN+rVV10 single points that steer the search in the DFT code, 7 runs (65 atoms): 167 to 533 s each on 16 vCPUs (AMD EPYC, Intel Xeon).", "search for sites and paths on the learned potential PET-OMat-S v1.0.0, corrected to the DFT points so far, 4 runs (65 atoms): 255 to 456 s each on 8 vCPUs (AMD EPYC, Intel Xeon).", "r²SCAN+rVV10 points that settle a minimum, and its search for lower states, in the DFT code, 2 runs (65 atoms): 486 to 556 s each on 16 vCPUs (AMD EPYC).", "r²SCAN+rVV10 points that settle a saddle, and its search for lower states, in the DFT code, 2 runs (65 atoms): 2,276 to 2,319 s each on 16 vCPUs (Intel Xeon).", "r²SCAN+rVV10 single point of a clean slab, with the search for lower states, in the DFT code (64 atoms): 471 s on 16 vCPUs (AMD EPYC).", "r²SCAN+rVV10 states of a free atom in the DFT code (1 atoms): 40 s on 8 vCPUs (AMD EPYC).", "r²SCAN+rVV10 single points for the adatom's vibrations in the DFT code, 2 runs (65 atoms): 724 to 1,227 s each on 16 vCPUs (Intel Xeon, Intel Xeon 6975P-C).", "PBEsol relaxation of a bulk metal in the DFT code (1 atoms): 7 s on 8 vCPUs (AMD EPYC).", "PBEsol relaxation of a clean slab, 2 runs (64 atoms): 22 to 222 s each on 16 vCPUs (AMD EPYC).", "PBEsol single point of a clean slab, with the search for lower states, in the DFT code (64 atoms): 315 s on 16 vCPUs (AMD EPYC).", "PBEsol states of a free atom in the DFT code (1 atoms): 14 s on 8 vCPUs (AMD EPYC).", "PBEsol points that settle a minimum, and its search for lower states, in the DFT code (65 atoms): 539 s on 16 vCPUs (AMD EPYC 9755).", "PBEsol points that settle a saddle, and its search for lower states, in the DFT code, 2 runs (65 atoms): 324 to 592 s each on 16 vCPUs (AMD EPYC, AMD EPYC 9755).", "RPBE relaxation of a bulk metal in the DFT code (1 atoms): 7 s on 8 vCPUs (AMD EPYC).", "RPBE relaxation of a clean slab, 2 runs (64 atoms): 25 to 215 s each on 16 vCPUs (AMD EPYC).", "RPBE single point of a clean slab, with the search for lower states, in the DFT code (64 atoms): 284 s on 16 vCPUs (AMD EPYC).", "RPBE states of a free atom in the DFT code (1 atoms): 16 s on 8 vCPUs (AMD EPYC).", "RPBE points that settle a minimum, and its search for lower states, in the DFT code (65 atoms): 746 s on 16 vCPUs (Intel Xeon).", "RPBE points that settle a saddle, and its search for lower states, in the DFT code, 2 runs (65 atoms): 279 to 773 s each on 16 vCPUs (AMD EPYC, AMD EPYC 9755)."]}